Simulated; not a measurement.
{"formula": "AgInSeS", "space_group": "Cc", "property": "point defect", "of": {"defect": "Ag on In's site"}, "method": {"name": "HSE06 supercell at one k-point, with the atoms held where r²SCAN+rVV10 left them after a search in PBEsol, and corrected for its size", "program": "VASP 6.6.1, with our DFT code for the band gap and the permittivities, and pydefect 0.10.1 for the correction", "known_error": "This sort of defect wasn't checked systematically, but donors' levels deeper than 0.1 eV were 0.3 eV from measured ones on average, and anion vacancies' 0.5 eV."}, "notes": ["Charges from +4 to −4 were calculated, in a supercell of 48 atoms whose images lie 11.1 Å apart. There, at one mean-value k-point, away from Γ, VASP relaxed 26 defect structures with PBEsol, and then, with r²SCAN+rVV10, the best at each charge that the defect held. A relaxation stops, often at its first step in the second functional, once it is predicted to gain under 4 meV more in the first or 8 meV in the second, and that gain is counted. One that runs out of steps may have up to 50 meV left. The size correction (after Kumagai and Oba) uses a static permittivity of 10.2 to 11.0 by axis.", "Each charge's spin was chosen in PBEsol, at a k-point that splits degenerate levels, so a higher one may be the true one. Only the nearest neighbours are listed, so longer bonds may be left out.", "The remaining notes are on the crystal's structure and ground state.", "r²SCAN+rVV10 puts Cu's and Ag's filled d levels too high, so such a compound's gap is typically 0.6 to 1.1 eV too narrow, and can close."], "caution": "Some of these results are doubtful; see the notes after them.", "values": {"host_band_gap_eV": 1.22, "stable_charges": [0, -1, -2], "transition_levels": [{"charges": "0/-1", "above_valence_band_eV": 0.4, "below_conduction_band_eV": 0.82}, {"charges": "-1/-2", "above_valence_band_eV": 0.94, "below_conduction_band_eV": 0.29}]}, "structure": {"cell": {"a": 8.453, "b": 8.481, "c": 7.111, "beta": 126.01}, "sites": [["Ag", "4a", 0, 0.1519, 0], ["In", "4a", 0.0113, 0.3753, 0.504], ["Se", "4a", 0.1328, 0.1187, 0.746], ["S", "4a", 0.1329, 0.3884, 0.2602]], "relaxed_in": "r²SCAN+rVV10", "starting_structure": "a calculated one from the Open Quantum Materials Database"}, "ground_state": {"method": "r²SCAN+rVV10", "program": "our DFT code", "energy_above_hull_meV_per_atom": 5, "magnetic_order": "none"}, "notes_on_the_results": {"notes": ["VASP then ran HSE06 on five of the defect's structures and on the perfect cell, with the atoms held. Those are the states that were stable in r²SCAN or might become so, and the hybrid hasn't tested any other charge. The valence-band top is the perfect cell's highest level, moved by r²SCAN's step from its k-point to the true top, and the gap of 1.2 eV is HSE06's by our DFT code.", "As the Fermi level rises through the gap, the defect's charge goes from 0 to −1, then −2. (0/−1) lies 0.40 eV above the valence-band top and 0.82 eV below the conduction-band bottom. (−1/−2) lies 0.94 eV above the valence-band top and 0.29 eV below the conduction-band bottom. No positive state was found to be stable in the gap (though the crossing (+1/0) lies only 0.11 eV inside the valence band).", "Counting from the valence-band top, the study from r²SCAN+rVV10's energies, in the same gap, has (0/−1) at 0.62 eV; (−1/−2) at 1.08 eV. Not all of that study's levels are settled.", "At a charge of −2, it has 2 S at 2.48 to 2.50 Å and 2 Se at 2.63 Å, where In had 2 S at 2.49 Å and 2 Se at 2.59 Å. At a charge of −1, with one unpaired electron and 50% of the atoms' spin on one Se, one Ag and one S, it has 2 S at 2.47 to 2.51 Å and 2 Se at 2.59 Å, where In had 2 S at 2.49 Å and 2 Se at 2.59 Å. At a charge of 0, with two unpaired electrons and 53% of the atoms' spin on two Se, one Ag and two S, it has 2 S at 2.46 Å and 2 Se at 2.61 Å, where In had 2 S at 2.49 Å and 2 Se at 2.59 Å.", "Where Ag has a partly filled d or f shell, its levels are less sure, since its structures and spins are r²SCAN's, and a hybrid too can misplace such a shell. That near the conduction-band bottom, and at so high a charge, (−1/−2) may not lie in the gap at all, given the error of the correction for the cell's size."]}, "run_times": {"this_property": ["Our DFT code, r²SCAN single point, 2 runs (8 atoms): 11 s (48 k-points) and 23 s (200 k-points) on 4 vCPUs (AMD EPYC).", "Our DFT code, r²SCAN single point with band energies (8 atoms, 120 k-points, bands at 172 k-points): 20 s on 16 vCPUs (AMD EPYC).", "Our DFT code, r²SCAN single point with band energies, 2 runs (8 atoms): 12 s (100 k-points, bands at 4 k-points) and 19 s (120 k-points, bands at 5 k-points) on 4 vCPUs (AMD EPYC).", "Our DFT code, HSE06 single point with band energies (8 atoms, 75 k-points, bands at 1 k-point): 78 s on 16 vCPUs (AMD EPYC).", "Our DFT code, r²SCAN DFPT Γ-point phonons, permittivity and Born charges with their ground state (8 atoms, 200 k-points, further k-points of its own for the field's response): 2.6 min on 16 vCPUs (AMD EPYC).", "pydefect, finite-size charge corrections, 38 runs: 2 to 3 s each on 4 vCPUs, summing to 89 s.", "Its runs, timed or not, include those on the perfect crystal, and the semilocal search for the defect's structures."]}}